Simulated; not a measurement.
{"formula": "CsRb2NpF6", "space_group": "C2/m", "property": "magnetic ground state among collinear orders", "method": {"name": "r²SCAN+U (U = 1 eV on Np)", "program": "dft", "known_error": "Our tests don't give its error for the magnetic order of a compound of Np or Pu, and it can choose the wrong order, or give one to a crystal that really has none."}, "notes": ["The moments are spins alone, and a site's is that within a sphere whose radius is about 0.4 of its atom's shortest bond.", "The values with spin–orbit coupling rest on a further run, with no atom moved and the spins started along c. All the others leave it out. A small change in an actinide's spin doesn't show that the coupling matters little.", "The moments on neptunium are the spins alone, without the orbital moment, which opposes the spin and is usually as large or larger. The real moments on neptunium, and their order, may be quite different, or they may vanish.", "With spin–orbit coupling a gap in r²SCAN+U is usually too narrow, so it needn't be nearer the real one than the gap without."], "caution": "Some of these results are doubtful; see the notes after them.", "structure": {"cell": {"a": 11.971, "b": 6.956, "c": 6.954, "beta": 123.79}, "sites": [["Cs", "2a", 0, 0, 0], ["Rb", "4i", 0.248, 0, 0.713], ["Np", "2d", 0, 0.5, 0.5], ["F", "4i", 0.2923, 0, 0.1494], ["F", "8j", 0.086, 0.2729, 0.3721]], "relaxed_in": "r²SCAN+U (U = 1 eV on Np)", "starting_structure": "a calculated one from the Alexandria database"}, "values": {"magnetic_order": "ferromagnetic", "kind_of_order_is_decided_in_this_method": false, "net_moment_μB_per_formula_unit": 4.0, "magnetisation_T": 0.19, "site_moments_μB": {"Np": 3.44}, "with_spin_orbit": {"sizes_of_spin_moments_μB": {"Np": 3.32}, "net_spin_moment_μB_per_formula_unit": 3.88}, "without_it_on_the_same_k_points": {"sizes_of_spin_moments_μB": {"Np": 3.44}, "net_spin_moment_μB_per_formula_unit": 4.0}}, "ground_state": {"method": "r²SCAN+U", "program": "dft", "energy_above_hull_meV_per_atom": 65}, "notes_on_the_results": {"notes": ["The lowest orders that were compared lie within 1 meV per magnetic atom of each other, so in this method the crystal would order only below about 10 K, if at all, unless other pairs of spins couple more strongly.", "The magnetic order is undecided, since the lowest states are too close to rank with confidence. One of them has opposed spins and no net moment, and the values are for another.", "This is the lowest state found from six collinear starts. With the full k-points, and relaxed only where that promised a gain, the best other state, in which the share of Np–Np pairs that are opposed is none at 6.92 Å and half at 6.96 Å, lies within 0.1 meV per Np of it.", "The electrons with a U may settle in several states, and this is the lowest that a search found in this cell."]}}